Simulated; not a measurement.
{"formula": "Sc4CoCu2Al", "space_group": "R-3m", "property": "optical response and colour of a metal", "method": {"name": "r²SCAN", "program": "dft", "known_error": "In our tests on 21 metals, its reflectance near 633 nm missed the measured one by 4 percentage points in the median, but by 19 to 28 in copper, TiN and AuAl₂, and in an earlier test by 38 in VN."}, "notes": ["The spectrum is that of independent particles, without local fields or spin–orbit coupling. The free electrons' damping isn't calculated, but taken as 0.1 eV. The transitions between bands are smeared by 0.1 eV, and their lifetimes, which would smooth peaks and dips, are left out.", "A reflectance is a flat surface's at normal incidence, and the colour is that of its mirror reflection in daylight. They and ε are means over polarisations. The film is free-standing and has that mean ε, and the sunlight is AM1.5G. The sphere is far smaller than the wavelength, and a value for a range is a mean over photon energy.", "r²SCAN puts the filled d bands of Cu too high, so any transitions from them begin too low, in a true metal by some tenths of an eV. These are the figures of the magnetic order that is given, and can change much with that order. The plasma energy and colour can be far off if the moments are false.", "The lowest plasmon is taken as the first energy at which ε₁ rises through zero with an ε₂ under 2, or under 5 if that zero is sharp. The strongest peak of energy loss can lie far higher. Over 8 eV ε₁ often grazes zero, so the plasmon can be many eV wide, and another zero could have counted. Its energy hasn't been tested against measurement.", "The remaining notes are on the crystal's structure and ground state.", "r²SCAN puts the magnetic metals Cr, Fe and Co too low in energy beside many of their compounds, so one that has been made can seem unstable, most of all where that element is among its competing phases.", "r²SCAN can give a metal moments that are too large, or that the real one lacks, and can choose the wrong order."], "structure": {"cell": {"a": 4.602, "c": 22.56}, "sites": [["Sc", "6c", 0, 0, 0.1172], ["Sc", "6c", 0, 0, 0.3689], ["Co", "3a", 0, 0, 0], ["Cu", "6c", 0, 0, 0.2434], ["Al", "3b", 0, 0, 0.5]], "relaxed_in": "r²SCAN", "starting_structure": "a calculated one from the Alexandria database"}, "values": {"unscreened_plasma_energy_of_free_electrons_eV": 3.76, "least_unscreened_plasma_energy_over_polarisations_eV": 3.44, "polarisation_of_plasmon_and_onset": "across c", "lowest_plasmon_eV": 13.59, "interband_onset_eV": null, "reflectance_percent": {"450 nm": 45, "550 nm": 44, "633 nm": 46, "650 nm": 46}, "permittivity_at_633_nm": {"ε1": 1.0, "ε2": 13}, "interband_ε2": {"0.5 eV": 71, "0.75 eV": 43, "1 eV": 24, "1.25 eV": 15, "1.5 eV": 12, "2 eV": 13, "3 eV": 11, "5 eV": 8.4}, "colour_CIELAB": {"L*": 73, "a*": 2, "b*": 0, "C*": 2}, "sunlight_absorbed_by_an_opaque_piece_percent": 45, "daylight_through_a_10_nm_film_percent": 33, "width_of_hyperbolic_range_eV": 0.0, "absorption_of_a_small_sphere_in_water_um2_per_um3": {"400 to 700 nm": 18, "700 to 1350 nm": 8.4}, "mean_interband_ε2_from_800_to_2500_nm": 30}, "ground_state": {"method": "r²SCAN", "program": "dft", "energy_above_hull_meV_per_atom": 38, "magnetic_order": "ferrimagnetic"}, "notes_on_the_results": {"notes": ["The free electrons' plasma energy is 3.76 eV (3.9 across c and 3.4 along c). The plasmon is given for light polarised across c, where the crystal conducts best. That polarisation's ε₁ first rises through zero at 1.97 eV, but with an ε₂ of 13 that is too damped to count as a plasmon. The lowest zero that is sharp, or has little loss, is the plasmon at 13.59 eV.", "For light polarised across c, the ε₂ of the transitions between bands is already over 1 at 0.3 eV, the lowest energy that is looked at, so no onset is given. A clear window, in which it stays under 1 just above the plasmon, is looked for only where the plasmon lies under 5 eV.", "The absorption of a small sphere of it in water has no strong, clear peak between 0.5 and 5 eV, but rises to 57 μm² per μm³ by 5 eV. The sphere's plasmon needs ε₁ near −3.5 and a small ε₂.", "From 4.04 eV to 4.54 eV, ε₁ is negative for one polarisation and positive for another, and that is the widest of several such stretches. But to count as hyperbolic it has to be larger in size than ε₂ in both, and no such range is 0.05 eV wide. Within that stretch it comes nearest at 4.24 eV, where ε is 0.52 + 8.9i across c and −1.1 + 8.8i along c."]}, "run_times": {"this_property": ["r²SCAN single point with independent-particle optics (8 atoms, 1,024 k-points, 119 bands, k·p interpolation between the k-points, spin-polarised): 78 s on 16 vCPUs (AMD EPYC)."]}}